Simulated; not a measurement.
{"formula": "KGdO2", "space_group": "R-3m", "property": "Bader charges", "method": {"name": "r²SCAN, with Bader's analysis of the density", "program": "our DFT code", "known_error": "In our tests on over 100 crystals, our DFT code's and VASP's mean charges of an element differed by 0.01 e in the median, and by about 0.3 e at most, in perchlorates, where our DFT code's match a calculation with all the electrons."}, "notes": ["A Bader charge is not an oxidation state: in a salt it's usually smaller, and in an alloy it also counts how the atoms share the space.", "Our own script averages the atoms' charges, and gives any maximum of the density on a bond between two like atoms of a non-metal or metalloid to those atoms.", "The remaining notes are on the crystal's structure and ground state.", "The gap in r²SCAN is typically 20 to 30% too narrow, by our tests.", "r²SCAN can choose the wrong magnetic order, or give one to a crystal that really has none."], "structure": {"cell": {"a": 3.517, "c": 18.623}, "sites": [["K", "3a", 0, 0, 0], ["Gd", "3b", 0, 0, 0.5], ["O", "6c", 0, 0, 0.2296]], "relaxed_in": "r²SCAN", "starting_structure": "a calculated one from the Materials Project"}, "values": {"mean_charges_e": {"K": 0.81, "Gd": 2.07, "O": -1.44}, "mean_basin_volumes_Å3": {"K": 18.9, "Gd": 15.0, "O": 16.3}}, "ground_state": {"method": "r²SCAN", "program": "our DFT code", "energy_above_hull_meV_per_atom": 0, "magnetic_order": "antiferromagnetic"}, "run_times": {"this_property": ["Our DFT code, r²SCAN single point with Bader charges (8 atoms, 392 k-points, spin-polarised): 38 s on 16 vCPUs (Intel Xeon)."]}}